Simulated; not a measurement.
{"step": "Ge–H → bare Ge + H in a nearby bond", "site": "a dangling bond on Ge, backed by three Ge", "place": "0.6 Å into the Ge from interface 1, the upper (001) face of Ge under HfO₂", "stack": "HfO₂ on Ge(001)", "series": ["H that leaves one passivated site, to end in a nearby bond (at H94, a dangling bond on Ge, backed by three Ge) in a stack of HfO₂ on Ge(001), by the charge", "the step X–H → bare X + H in a nearby bond (X is the site's own atom), at the dangling bonds in a stack of HfO₂ on Ge(001)"], "model": "The clean cell has 215 atoms and is 11.4 × 11.4 Å in the plane. It repeats 15 Å of Ge and 13 Å of amorphous HfO₂, with no vacuum. The cell is a periodic stack of 15 Å of Ge(001), at its own r²SCAN lattice in the plane, and 13 Å of amorphous HfO₂, of about 10.0 g/cm³. The channel's two faces have 24 Ge–O and 4 Ge–H bonds, and 2 Ge–Ge between their own atoms. The film has just enough oxygen to close every shell. The learned potentials NEP89 and PET-MAD melted the film and cooled it over about 160 ps, with restraints that kept the faces' chosen bonds, the layers and a small dipole, and kept it from crystallising. It was chosen from several such quenches for a clean gap and a weak field in the channel, in r²SCAN. r²SCAN made and undid 12 defects in it, to let it settle, and relaxed its atoms and its period. A real interface has many local structures, and this is only one model.", "method": "Plane-wave PAW DFT in our DFT code, with waves that fade out about a cutoff of 510 eV and end at 561, the one k-point (¼, ¼, ¼) and 0.01 eV of Gaussian smearing. A model of springs sketched routes for this step, with its possible partners and the sides from which they meet. A learned potential followed those, and proposed 2 routes. The meta-GGA r²SCAN took a single point at each one's top, and relaxed the ends of each, with all atoms free in a fixed lattice. It ran a climbing-image nudged elastic band of five inner images on 2 of them, and the one with about the lowest top is given, with a preference for the named bonds and for low ends. The screened hybrid HSE06 then relaxed that route's ends and band again. The values in the double range-separated hybrid HISS are single points on HSE06's structures. The values in the GGA RPBE are single points on r²SCAN's structures. The periodic images of each stage's fitted dipole are removed by this study's own model of layered dielectrics. Every functional's start, top and end were solved with a search for lower electronic states. This is one step at one site of one model, and another mechanism can be lower. The energies have no vibrations, tunnelling or temperature.", "known_errors": "Against 10 measured activation energies of H₂'s reaction with dangling bonds and of the H's loss, with zero-point terms, HSE06 was 0.35 eV off on average (16% of their size). That missed our marks, but beat predicting no change between like cases. The others' mean misses were: HISS 0.36 eV (17%), r²SCAN 0.39 eV (18%). At the Si and Ge of a channel, its barriers counted from H₂ in the gas were on average 0.33 eV too low (21%), and its energies to free an H atom 0.48 eV too high (18%). Some of the measured barriers count from H₂ dissolved in the oxide, which could move that first error by 0.1 eV (6%) either way. Those are all in Si, SiGe, SiC or SiO₂, and no other material's, passivant's or step's energy was checked. In 162 cases drawn at random, a wider search from another seed found a top over 0.1 eV lower in r²SCAN for 11, by up to 1.05 eV (65% of its barrier). In 124 cases, VASP's r²SCAN barrier on the same structures differed by 0.01 eV on average (0.9%).", "notes": ["In HSE06 H216 ends on Ge88 alone, and not midway in a bond.", "The two paths differ in whether Ge80–H216 changes, so some of the functionals' spread may come from that."], "conventions": "The reaction energy is the end's less the start's. Each is this route's own local minimum, with the reactants or the products side by side, and their lowest form can lie well under it. Atoms keep their numbers in the clean stack, but for added ones and the site's own H, which follow those, and z runs across the layers. Each near atom is given in one periodic image, so a bond may cross the cell's edge. An IAO charge is an atom's charge in our DFT code's intrinsic atomic orbitals.", "bonds_in_HSE06": {"broken": ["Ge80–Ge88", "Ge83–H216"], "formed": ["Ge88–H216"]}, "barrier_eV": {"HSE06": 1.95, "HISS": 2.28, "r²SCAN": 1.84, "RPBE": 1.49}, "reverse_barrier_eV": {"HSE06": 0.75, "HISS": 0.87, "r²SCAN": 0.7, "RPBE": 0.57}, "reaction_energy_eV": {"HSE06": 1.21, "HISS": 1.41, "r²SCAN": 1.14, "RPBE": 0.92}, "agreement_of_the_functionals": {"spread_of_the_barrier": "0.79 eV, or 41% of HSE06's barrier", "all_give_the_reaction_energy_one_sign": true}, "paths": {"HSE06": {"distance_along_it_angstrom": [0.0, 1.0, 1.86, 2.6, 3.55, 4.18, 4.88], "uncorrected_energy_eV": [0.0, 0.3, 1.2, 1.18, 1.95, 1.41, 1.21], "lengths_angstrom": {"Ge80–Ge88": [2.49, 2.51, 2.51, 2.48, 2.71, 3.04, 3.3], "Ge80–H216": [3.38, 2.78, 2.01, 1.67, 1.63, 1.82, 1.95], "Ge83–H216": [1.52, 1.52, 1.58, 1.7, 2.18, 2.72, 3.14], "Ge88–H216": [4.53, 3.73, 3.25, 3.01, 2.13, 1.65, 1.59]}}, "r²SCAN": {"distance_along_it_angstrom": [0.0, 0.9, 1.82, 2.62, 3.52, 4.13, 4.82], "uncorrected_energy_eV": [0.0, 0.22, 1.09, 1.1, 1.84, 1.34, 1.14], "lengths_angstrom": {"Ge80–Ge88": [2.49, 2.5, 2.51, 2.48, 2.71, 3.03, 3.28], "Ge80–H216": [3.38, 2.89, 2.06, 1.68, 1.63, 1.8, 1.88], "Ge83–H216": [1.52, 1.52, 1.57, 1.69, 2.19, 2.72, 3.13], "Ge88–H216": [4.53, 3.86, 3.28, 2.98, 2.14, 1.67, 1.61]}}}, "hydrogen's_vibrations_in_r²SCAN": {"moving_atoms_with_all_others_held": ["H216"], "harmonic_modes_per_cm": {"start": [541, 607, 2117], "top": ["773i", 440, 1584], "end": [606, 702, 1597]}, "zero_point_energy_to_add_eV": {"barrier": {"H": -0.077, "D": -0.054}, "reverse_barrier": {"H": -0.055, "D": -0.039}, "reaction_energy": {"H": -0.022, "D": -0.016}}}, "rates": {"about": "Estimates as (kT/h) exp(−barrier/kT), with any zero-point term above, and with no entropy or tunnelling. They are for atoms that already lie as at that end, so the supply of a reactant isn't in them. A barrier under 0.15 eV has none, nor has a path with no top between its ends, or an end that is held or that lies over a dip. The isotope ratio is from the harmonic partition functions of the modes above. An error of 0.1 eV is a factor of 18 at 125 °C, and of 6 at 400 °C.", "forward at 125 °C": {"log10_per_second": {"HSE06": -10.8, "HISS": -15.0, "r²SCAN": -9.4, "RPBE": -5.0}, "spread_in_decades": 10.0, "rate_over_that_with_D_for_every_moving_H": 2.1}, "forward at 400 °C": {"log10_per_second": {"HSE06": -0.9, "HISS": -3.3, "r²SCAN": -0.1, "RPBE": 2.6}, "spread_in_decades": 5.9, "rate_over_that_with_D_for_every_moving_H": 1.7}, "reverse at 125 °C": {"log10_per_second": {"HSE06": 4.1, "HISS": 2.6, "r²SCAN": 4.8, "RPBE": 6.4}, "spread_in_decades": 3.8, "rate_over_that_with_D_for_every_moving_H": 1.7}, "reverse at 400 °C": {"log10_per_second": {"HSE06": 7.9, "HISS": 7.0, "r²SCAN": 8.3, "RPBE": 9.3}, "spread_in_decades": 2.3, "rate_over_that_with_D_for_every_moving_H": 1.5}}, "electrons_in_HSE06": {"gap of Ge, eV": 0.67, "start": {"iao_charges": {"H216": 0.01, "Ge83": 0.07, "Ge80": -0.01, "Ge88": 0.88}}, "top": {"iao_charges": {"H216": 0.09, "Ge83": 0.04, "Ge80": 0.0, "Ge88": 0.89}, "localised orbitals over the valence edge of Ge": [{"eV": -0.67, "spin": "both", "filling": 1.0, "largest_shares": {"Ge83": 0.19, "Ge73": 0.07, "Ge86": 0.04, "Ge65": 0.04}}]}, "end": {"iao_charges": {"H216": -0.1, "Ge83": 0.01, "Ge80": 0.15, "Ge88": 1.0}, "localised orbitals over the valence edge of Ge": [{"eV": -0.73, "spin": "both", "filling": 1.0, "largest_shares": {"Ge83": 0.17, "Ge80": 0.06, "Ge86": 0.04, "Ge73": 0.04}}, {"eV": 0.86, "spin": "both", "filling": 0.0, "largest_shares": {"Ge80": 0.17, "H216": 0.07, "Ge88": 0.05, "Ge73": 0.04}}]}}, "ends_in_HSE06": {"start": [{"atom": "H216", "bonds_angstrom": {"Ge83": 1.518}}, {"atom": "Ge83", "bonds_angstrom": {"H216": 1.518, "Ge80": 2.428, "Ge73": 2.432, "Ge86": 2.475}, "bond_angles_degrees": [104.9, 107.7, 108.2, 108.8, 110.7, 116.1]}, {"atom": "Ge80", "bonds_angstrom": {"Ge83": 2.428, "Ge67": 2.482, "Ge88": 2.485, "Ge72": 2.49}, "bond_angles_degrees": [95.8, 103.4, 106.0, 110.2, 117.0, 120.9]}, {"atom": "Ge88", "bonds_angstrom": {"O99": 1.771, "O91": 1.826, "Ge79": 2.421, "Ge80": 2.485}, "bond_angles_degrees": [89.7, 95.0, 102.9, 111.9, 112.1, 132.7]}], "end": [{"atom": "H216", "bonds_angstrom": {"Ge88": 1.595}}, {"atom": "Ge83", "bonds_angstrom": {"Ge80": 2.458, "Ge73": 2.526, "Ge86": 2.553}, "bond_angles_degrees": [85.9, 94.1, 96.0]}, {"atom": "Ge80", "bonds_angstrom": {"Ge72": 2.453, "Ge83": 2.458, "Ge67": 2.476}, "bond_angles_degrees": [111.3, 114.9, 130.2]}, {"atom": "Ge88", "bonds_angstrom": {"H216": 1.595, "O99": 1.742, "O91": 1.795, "Ge79": 2.392}, "bond_angles_degrees": [91.6, 101.3, 106.5, 110.2, 119.5, 121.4]}]}, "near_atoms_in_HSE06_angstrom": {"start": {"H216": [1.5, -1.65, 1.17], "Ge80": [0.14, 0.02, -1.45], "Ge88": [-1.56, 1.38, -0.25], "Ge83": [1.05, -1.9, -0.26], "O120": [-1.28, -1.05, 1.88], "O136": [1.62, 0.91, 2.22], "O99": [-1.76, 1.83, 1.45], "O91": [-2.97, 0.23, -0.1], "Hf205": [0.07, -0.29, 3.38], "Ge72": [-1.21, -1.31, -3.06], "Ge67": [1.61, 1.48, -2.82], "Ge86": [-0.65, -3.69, -0.22], "Hf152": [-3.17, 0.12, 2.05], "O174": [1.85, -1.36, 3.12], "Ge87": [-3.83, -1.35, -0.5], "Ge73": [2.93, -2.85, -1.49], "Hf203": [3.42, -0.09, 2.63], "Ge79": [-2.69, 2.92, -1.73], "O97": [-1.11, -3.96, 1.47], "O181": [4.61, -1.36, 1.58], "Ge62": [0.22, -2.82, -4.36], "Ge59": [2.97, 0.04, -4.31], "Ge65": [1.64, -4.31, -2.98], "O146": [0.69, -3.52, 4.18], "Hf197": [2.49, -2.72, 4.5], "Ge85": [-4.24, 4.18, -0.37]}, "top, those over 0.1 Å from the start": {"H216": [0.0, 0.0, 0.0], "Ge80": [0.24, -0.1, -1.61], "Ge83": [1.24, -1.77, 0.24], "Ge72": [-1.28, -1.4, -3.06], "Ge86": [-0.51, -3.6, -0.12], "Ge73": [2.87, -2.77, -1.42]}, "end, those over 0.1 Å from the start": {"H216": [-0.27, 0.91, -0.45], "Ge80": [0.51, -0.37, -1.7], "Ge88": [-1.7, 1.57, -0.19], "Ge83": [1.25, -1.76, 0.19], "O99": [-1.9, 1.92, 1.5], "Ge86": [-0.5, -3.59, -0.14], "Ge79": [-2.74, 2.98, -1.82]}}, "other_routes_in_r²SCAN": ["Its top lies 0.26 eV under the given one's, and in it Ge83–O120 also breaks."], "run_times": ["r²SCAN relaxation in our DFT code (215 atoms): 202 s on 16 vCPUs (AMD EPYC).", "r²SCAN single point with a search for lower states in our DFT code, 5 runs (215 atoms): 202 to 328 s each on 32 vCPUs (AMD EPYC, Intel Xeon).", "sketches of the reaction's routes from a model of springs: 3 s on 2 vCPUs (Intel Xeon).", "searches for saddles and their ends with a learned potential, and not DFT (215 atoms): 26 s on one shared H100.", "r²SCAN single point in our DFT code, 2 runs (215 atoms): 91 s each on 16 vCPUs (AMD EPYC).", "r²SCAN relaxation of a reaction's end in our DFT code, 4 runs (215 atoms): 219 to 243 s each on 16 vCPUs (AMD EPYC, Intel Xeon, Intel Xeon 6975P-C).", "r²SCAN elastic band in our DFT code, 2 runs (215 atoms): 687 to 2,035 s each on 32 vCPUs (AMD EPYC, Intel Xeon).", "HSE06 relaxation in our DFT code (215 atoms): 27 s on one H200.", "HSE06 single point with a search for lower states in our DFT code (215 atoms): 64 s on one H200.", "HSE06 relaxation of a reaction's end in our DFT code, 2 runs (215 atoms): 281 to 370 s each on 32 vCPUs (AMD EPYC).", "HSE06 elastic band in our DFT code (215 atoms): 145 s on one H100.", "HSE06 single point with a search for lower states in our DFT code, 4 runs (215 atoms): 67 to 83 s each on one H100.", "HISS single point with a search for lower states in our DFT code, 4 runs (215 atoms): 85 to 101 s each on one H100.", "HISS single point with a search for lower states in our DFT code (215 atoms): 97 s on one H200.", "RPBE single point with a search for lower states in our DFT code, 5 runs (215 atoms): 111 to 246 s each on 32 vCPUs (AMD EPYC, Intel Xeon).", "r²SCAN displacements of hydrogen in our DFT code, 3 runs (215 atoms): 487 to 697 s each on 16 vCPUs (Intel Xeon, Intel Xeon 6975P-C)."]}